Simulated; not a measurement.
{"formula": "LiAgS", "space_group": "Fddd", "property": "refractive index and optical absorption", "method": {"name": "r²SCAN by independent particles, moved to HSE06's gap, without excitons, local fields, phonons or spin–orbit coupling", "program": "dft", "known_error": "In our tests on 54 crystals with direct gaps over 1.2 eV, it missed the refractive index measured below the gap by 3% on average, while Abbe numbers were about a quarter too high, and absorption near the edge was often only half the measured."}, "notes": ["The onsets share the error of HSE06's gap. In our tests on 80 compounds of Cu or Ag, HSE06 missed the measured gap by 0.35 eV on average, and was usually too narrow.", "The remaining notes are on the crystal's structure and ground state.", "r²SCAN puts Cu's and Ag's filled d levels too high, so such a compound's gap is typically 0.6 to 1.1 eV too narrow, and can close."], "values": {"refractive_index_at_long_wavelengths": 2.34, "electronic_permittivity": 5.5, "refractive_index_at_589_nm": 2.5, "refractive_index_at_589_nm_by_polarisation": {"along a": 2.53, "along b": 2.53, "along c": 2.44}, "birefringence_at_long_wavelengths": 0.049, "birefringence_at_589_nm": 0.089, "abbe_number": null, "onset_of_direct_absorption_at_1_per_μm_eV": 2.77, "onset_above_band_gap_eV": 0.55, "onset_of_direct_absorption_at_10_per_μm_eV": 3.66, "direct_absorption_at_589_nm_per_μm": 0, "efficiency_of_an_ideal_solar_cell_0.5_μm_thick_by_direct_absorption_percent": 7.1}, "structure": {"origin_choice": 2, "cell": {"a": 8.347, "b": 9.308, "c": 11.625}, "sites": [["Li", "16g", 0.125, 0.125, 0.4881], ["Ag", "16c", 0, 0, 0], ["S", "16f", 0.125, 0.4192, 0.125]], "relaxed_in": "r²SCAN", "starting_structure": "a calculated one, made by putting other elements into a structure from the Materials Project or the Crystallography Open Database and relaxing it with the learned potential PET-OMat"}, "ground_state": {"method": "r²SCAN", "program": "dft", "energy_above_hull_meV_per_atom": 0, "magnetic_order": "none"}, "notes_on_the_results": {"notes": ["Every transition is moved up by 0.51 eV, which makes the least direct gap 2.23 eV, as in HSE06. That is also its band gap.", "The transition across r²SCAN's least direct gap, at Γ, is weak: its Kane energy 2|p|²/m is 0.20 eV, as a mean over polarisations (0.60 along a, 0.00 along b and 0.00 along c). The first transition at that point whose mean Kane energy is 1 eV or more lies 0.52 eV higher.", "Direct absorption that is under 1 per μm, but can still matter in a thick piece, begins at the least direct gap of 2.23 eV.", "Some polarisation reaches 1 per μm at 2.75 eV, and at 3.46 eV all of them do, a spread of 0.72 eV. By axis, it is first reached at 3.41 eV along a, 2.75 eV along b and 3.46 eV along c.", "Up to 9 eV, the mean ε₂, smoothed by 0.1 eV, has a peak of 8.2 at 5.2 eV.", "The mean index rises by 0.1456 from 656 to 486 nm, for an Abbe number of 10.3, which doesn't count, since the crystal absorbs at or near those wavelengths.", "Sunlight (AM1.5G) offers 10.2 mA/cm² above the band gap of 2.23 eV, of which a film 500 nm thick on a mirror, with no reflection at its front, absorbs 4.1. With only the radiative loss of a perfect absorber with that gap, a film's efficiency would be 7.1%."]}, "run_times": {"this_property": ["HSE06 single point with band energies (12 atoms, 45 k-points, bands at 5 k-points): 13 s on 16 vCPUs (AMD EPYC).", "r²SCAN single point with independent-particle optics (12 atoms, 75 k-points, 101 bands, k·p interpolation between the k-points): 54 s on 4 vCPUs (Intel Xeon).", "r²SCAN single point with independent-particle optics (12 atoms, 75 k-points, 1 k-point for the optics, 20 empty bands): 13 s on 4 vCPUs (Intel Xeon).", "Together these used 7.9 vCPU-minutes."]}}